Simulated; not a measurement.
{"formula": "RbCo2F6", "space_group": "C2/m", "property": "relaxed structure and formation energy", "method": {"name": "r²SCAN+U (U = 2.3 eV on Co)", "program": "dft", "known_error": "On oxides and halides with a U in our tests, it missed measured formation enthalpies by 0.03 eV per atom and volumes by 1% on average. Its competing phases and elements may have used any of our builds. Put on one zero, their energies agreed within 0.13 meV per atom in nine of ten, but about one magnetic run in fifty ended in another state."}, "notes": ["A learned potential took the relaxation's first steps, and DFT finished it. No distortion of lower symmetry was looked for, except any that an order of spins or orbitals brings, so the crystal may be unstable against one.", "The hull is built from a list of measured and predicted phases of these elements, in the same method. Most of those were relaxed by a learned potential and then loosely by DFT, which in a few left the potential's cell as it was.", "The energies of the metals with a U, and of O₂, F₂ and Cl₂, each have a shift that is fitted to measured formation enthalpies.", "In our tests on fluorides of Cr and Co, the method favoured the metal's higher valence by about 0.2 eV per metal atom, which bears on the energy above the hull.", "A label such as Rb1 counts that element's sites, in the structure's order.", "The formation energy is relative to bcc Rb, Co's fitted energy and F₂'s fitted energy.", "Its gap is called direct or indirect in the zone of the magnetic cell, which is twice as large as the crystal's primitive cell and folds its bands.", "In our tests on five chlorides and bromides, the gap in r²SCAN with a U was up to 1.5 eV too narrow. We have tested no fluoride, whose gap may be several eV too narrow.", "r²SCAN+U can choose the wrong magnetic order, or give one to a crystal that really has none.", "With a U, an order of the d orbitals can distort a crystal far more than it really does."], "caution": "Some of these results are doubtful; see the notes after them.", "values": {"formation_energy_eV_per_atom": -2.432, "energy_above_hull_meV_per_atom": 47, "band_gap_eV": 0.16, "gap_is_direct": true, "least_direct_gap_eV": 0.16, "density_g_per_cm3": 3.57, "volume_Å3_per_atom": 16.39, "magnetic_order": "antiferromagnetic", "kind_of_order_is_decided_in_this_method": true, "net_moment_μB_per_formula_unit": 0.0, "dimensions_of_bonding": 3, "is_polar": false, "nearest_neighbours_Å": {"Co–F": 1.97, "Rb–F": 2.81}, "neighbours": {"Rb1 and Rb2": "6 F at 2.81 to 2.82 Å [RbF₆ octahedron, angles 78 to 102°]", "Co": "6 F (4 at 1.97, 1 at 1.98 and 1 at 1.99 Å) [CoF₆ octahedron, angles 77 to 99°]", "F1, F2, F3 and F4": "2 Co at 1.97 to 1.99 Å (101 to 103° apart) and 1 Rb at 2.81 to 2.82 Å"}, "shortest_distances_of_other_pairs_Å": {"Co–Co": 3.06}, "lowest_mixture_of_other_formulas": [{"formula": "RbCoF4", "space_group": "Pbcm", "share_of_atoms": 0.667, "formation_energy_eV_per_atom": -2.536, "structure_is_by_analogy": true}, {"formula": "CoF2", "space_group": "P4_2/mnm", "share_of_atoms": 0.333, "formation_energy_eV_per_atom": -2.363, "structure_is_from": "the Materials Project"}], "energy_above_that_mixture_meV_per_atom": 47}, "structure": {"cell": {"a": 13.13, "b": 9.24, "c": 5.312, "beta": 113.73}, "sites": [["Rb", "2a", 0, 0, 0], ["Rb", "2d", 0, 0.5, 0.5], ["Co", "8j", 0.2499, 0.1669, 0.7493], ["F", "4i", 0.1622, 0, 0.7807], ["F", "4i", 0.3382, 0, 0.7242], ["F", "8j", 0.1576, 0.1963, 0.3519], ["F", "8j", 0.1594, 0.307, 0.8497]], "relaxed_in": "r²SCAN+U (U = 2.3 eV on Co)", "before_relaxation": {"source": "a calculated one from the Alexandria database", "space_group": "P-31m", "cell": {"a": 5.392, "c": 6.035}, "sites": [["Rb", "1a", 0, 0, 0], ["Co", "2d", "1/3", "2/3", 0.5], ["F", "6k", 0.3903, 0, 0.3187]]}}, "notes_on_the_results": {"notes": ["The crystal's structure is within 0.1 Å of space group P-31m.", "The crystal's relaxation began in space group P-31m with 9 atoms in the primitive cell, and didn't keep that symmetry.", "Through its 6 F, Co shares edges with 3 Co. That count leaves out Rb.", "Another structure of this formula, one built by analogy in space group Fd-3m, lies 21 meV per atom below the crystal. That structure has a formation energy of −2.453 eV per atom and 14.9 Å³ per atom, and is listed with 18 atoms in its primitive cell. On its own mesh of k-points, that structure's gap is zero in r²SCAN+U (a full calculation may find another magnetic order, and a gap that differs by about 1 eV).", "Occupations of the d shells' natural orbitals, out of 1 for each spin, with U = 2.3 eV on Co: Co, majority 1.00 × 5 and minority 1.00, 0.60, 0.15, 0.13, 0.06.", "The electrons with a U may settle in several states, and this is the lowest that a search found in this cell. The orbitals with a U have less symmetry than the starting structure, and the atoms were free to follow."]}, "run_times": {"relaxation_and_ground_state": ["The learned potential PET-OMat, first guess at the structure, which DFT may not use (9 atoms): 10 s on 4 vCPUs (AMD EPYC).", "r²SCAN+U single point (9 atoms, 81 k-points, spin-polarised): 17 s on 4 vCPUs (Intel Xeon).", "r²SCAN+U single point, 3 runs (spin-polarised, light settings): from 11 s (18 atoms, 72 k-points) to 1.8 min (36 atoms, 48 k-points) on 16 vCPUs (Intel Xeon), summing to 2.3 min.", "r²SCAN+U search for the lowest filling of the orbitals, 3 runs (spin-polarised, light settings): from 65 s (36 atoms, 9 k-points) to 1.9 min (9 atoms, 3×3×3 k-mesh) on 4 vCPUs (Intel Xeon), summing to 4.2 min.", "r²SCAN+U single point, 18 runs (9 atoms): from 9 s (60 k-points, spin-polarised) to 40 s (81 k-points, spin-polarised) on 4 vCPUs (Intel Xeon), summing to 6.2 min.", "r²SCAN+U single point, 15 runs (spin-polarised): from 6 s (18 atoms, 72 k-points, light settings) to 53 s (36 atoms, 80 k-points) on 16 vCPUs (Intel Xeon), summing to 5.0 min.", "r²SCAN+U relaxation, 8 runs (spin-polarised): from 12 s (9 atoms, 240 k-points, 2 steps) to 95 s (18 atoms, 160 k-points, 5 steps) on 16 vCPUs (Intel Xeon), summing to 5.6 min.", "r²SCAN+U single point with band energies, 2 runs (36 atoms, 80 k-points, spin-polarised): 87 s (bands at 29 k-points) and 2.6 min (bands at 80 k-points) on 16 vCPUs (Intel Xeon).", "Together these used 5.2 vCPU-hours."]}}